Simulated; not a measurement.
{"formula": "SrPtCu2", "space_group": "Pmmn", "property": "optical response and colour of a metal", "method": {"name": "r²SCAN", "program": "dft", "known_error": "In our tests on 21 metals, its reflectance near 633 nm missed the measured one by 4 percentage points in the median, but by 19 to 28 in copper, TiN and AuAl₂, and in an earlier test by 38 in VN."}, "notes": ["The spectrum is that of independent particles, without local fields or spin–orbit coupling. The free electrons' damping isn't calculated, but taken as 0.1 eV. The transitions between bands are smeared by 0.1 eV, and their lifetimes, which would smooth peaks and dips, are left out.", "A reflectance is a flat surface's at normal incidence, and the colour is that of its mirror reflection in daylight. They and ε are means over polarisations. The film is free-standing and has that mean ε, and the sunlight is AM1.5G. The sphere is far smaller than the wavelength, and a value for a range is a mean over photon energy.", "r²SCAN puts the filled d bands of Cu too high, so any transitions from them begin too low, in a true metal by some tenths of an eV.", "The lowest plasmon is taken as the first energy at which ε₁ rises through zero with an ε₂ under 2, or under 5 if that zero is sharp. The strongest peak of energy loss can lie far higher."], "values": {"unscreened_plasma_energy_of_free_electrons_eV": 3.8, "least_unscreened_plasma_energy_over_polarisations_eV": 2.35, "polarisation_of_plasmon_and_onset": "along a", "lowest_plasmon_eV": 6.82, "interband_onset_eV": null, "reflectance_percent": {"450 nm": 50, "550 nm": 51, "633 nm": 55, "650 nm": 55}, "permittivity_at_633_nm": {"ε1": -4.1, "ε2": 13}, "interband_ε2": {"0.5 eV": 47, "0.75 eV": 37, "1 eV": 33, "1.25 eV": 18, "1.5 eV": 17, "2 eV": 13, "3 eV": 7.8, "5 eV": 4.2}, "plasmonic_quality_−ε1/ε2_at_633_nm": 0.31, "colour_CIELAB": {"L*": 77, "a*": 2, "b*": 2, "C*": 3}, "sunlight_absorbed_by_an_opaque_piece_percent": 43, "daylight_through_a_10_nm_film_percent": 35, "width_of_hyperbolic_range_eV": 0.0, "absorption_of_a_small_sphere_in_water_um2_per_um3": {"400 to 700 nm": 21, "700 to 1350 nm": 5.9}, "mean_interband_ε2_from_800_to_2500_nm": 29}, "structure": {"origin_choice": 2, "cell": {"a": 4.262, "b": 6.592, "c": 5.697}, "sites": [["Sr", "2a", 0.25, 0.25, 0.1096], ["Pt", "2b", 0.25, 0.75, 0.3243], ["Cu", "4e", 0.25, 0.057, 0.5963]], "relaxed_in": "r²SCAN", "starting_structure": "a calculated one from the Alexandria database"}, "ground_state": {"method": "r²SCAN", "program": "dft", "energy_above_hull_meV_per_atom": 59, "magnetic_order": "none"}, "notes_on_the_results": {"notes": ["The free electrons' plasma energy is 3.80 eV (4.8 along a, 3.9 along b and 2.4 along c). The plasmon is given for light polarised along a, where the crystal conducts best. With the transitions between bands, the lowest plasmon lies at 6.82 eV, where that polarisation's ε₁ rises through zero and ε₂, with the free electrons' part, is 1.8. By axis, the lowest plasmons are: 6.82 eV along a, none under 8 eV (a zero at 6.80 eV is too damped) along b and none under 8 eV (a zero at 0.53 eV is too damped) along c.", "For light polarised along a, the ε₂ of the transitions between bands is already over 1 at 0.3 eV, the lowest energy that is looked at, so no onset is given. A clear window, in which it stays under 1 just above the plasmon, is looked for only where the plasmon lies under 5 eV.", "At 633 nm, by axis, ε is −12 + 13i along a, −4.0 + 15i along b and 3.7 + 12i along c. Depending on the polarisation, it reflects 69% along a, 55% along b and 41% along c, a contrast of 29 points by the unrounded values.", "The absorption of a small sphere of it in water has no strong, clear peak between 0.5 and 5 eV, but rises to 104 μm² per μm³ by 5 eV. The sphere's plasmon needs ε₁ near −3.5 and a small ε₂.", "From 0.54 eV to 4.16 eV, ε₁ is negative for one polarisation and positive for another, and that is the widest of several such stretches. But to count as hyperbolic it has to be larger in size than ε₂ in both, and no such range is 0.05 eV wide. Within that stretch it comes nearest at 0.69 eV, where ε is −42 + 51i along a, −7.0 + 52i along b and 8.6 + 11i along c."]}, "run_times": {"this_property": ["r²SCAN single point with independent-particle optics (8 atoms, 400 k-points, 200-point k-mesh for the optics, 134 bands, k·p interpolation between the k-points): 2.1 min on 4 vCPUs (AMD EPYC)."]}}